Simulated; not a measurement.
{"formula": "Tb2Au2In", "space_group": "P4/mbm", "property": "optical response and colour of a metal", "method": {"name": "r²SCAN", "program": "our DFT code", "known_error": "In our tests on 21 metals, its reflectance near 633 nm missed the measured one by 4 percentage points in the median, but by 19 to 28 in copper, TiN and AuAl₂, and in an earlier test by 38 in VN."}, "notes": ["The spectrum is that of independent particles, without local fields or spin–orbit coupling. The free electrons' damping isn't calculated, but taken as 0.1 eV. The transitions between bands are smeared by 0.1 eV, and their lifetimes, which would smooth peaks and dips, are left out.", "A reflectance is a flat surface's at normal incidence, and the colour is that of its mirror reflection in daylight. They and ε are means over polarisations. The film is free-standing and has that mean ε, and the sunlight is AM1.5G. The sphere is far smaller than the wavelength, and a value for a range is a mean over photon energy. The dip is the lowest clear local minimum from 390 to 750 nm, and its place is only rough.", "r²SCAN puts the filled d bands of Au too high, so any transitions from them begin too low, in a true metal by some tenths of an eV. The 4f electrons of Tb are held in the core, so every transition from or to them is missing.", "The lowest plasmon is taken as the first energy at which ε₁ rises through zero with an ε₂ under 2, or under 5 if that zero is sharp. The strongest peak of energy loss can lie far higher. Over 8 eV ε₁ often grazes zero, so the plasmon can be many eV wide, and another zero could have counted. Its energy hasn't been tested against measurement.", "The remaining notes are on the crystal's structure and ground state.", "Tb is calculated as trivalent, with its 4f electrons held in the core, so their moment and levels are left out. Its PAW file is pslibrary's, regenerated with an added f projector that was set by agreement with VASP.", "The ground state's values with spin–orbit coupling are our DFT code's without it, plus the changes that VASP finds in r²SCAN, since our DFT code can't add it with our PAW files that hold 4f electrons in the core."], "structure": {"cell": {"a": 7.932, "c": 3.724}, "sites": [["Tb", "4g", 0.17, 0.67, 0], ["Au", "4h", 0.3718, 0.8718, 0.5], ["In", "2b", 0, 0, 0.5]], "relaxed_in": "r²SCAN", "starting_structure": "a calculated one from the Materials Project"}, "values": {"unscreened_plasma_energy_of_free_electrons_eV": 3.94, "least_unscreened_plasma_energy_over_polarisations_eV": 3.04, "polarisation_of_plasmon_and_onset": "along c", "lowest_plasmon_eV": 11.48, "interband_onset_eV": null, "reflectance_percent": {"450 nm": 48, "550 nm": 45, "633 nm": 63, "650 nm": 64}, "permittivity_at_633_nm": {"ε1": -7.3, "ε2": 12}, "dip_in_reflectance": {"wavelength_nm": 540, "reflectance_percent": 44}, "interband_ε2": {"0.5 eV": 58, "0.75 eV": 49, "1 eV": 37, "1.25 eV": 30, "1.5 eV": 26, "2 eV": 11, "3 eV": 13, "5 eV": 5.5}, "plasmonic_quality_−ε1/ε2_at_633_nm": 0.59, "colour_CIELAB": {"L*": 75, "a*": 10, "b*": 1, "C*": 10}, "sunlight_absorbed_by_an_opaque_piece_percent": 39, "daylight_through_a_10_nm_film_percent": 35, "width_of_hyperbolic_range_eV": 0.0, "absorption_of_a_small_sphere_in_water_um2_per_um3": {"400 to 700 nm": 19, "700 to 1350 nm": 4.6}, "mean_interband_ε2_from_800_to_2500_nm": 39}, "ground_state": {"method": "r²SCAN", "program": "our DFT code", "energy_above_hull_meV_per_atom": 0, "magnetic_order_without_4f_moments": "none"}, "notes_on_the_results": {"notes": ["The free electrons' plasma energy is 3.94 eV (3.0 across c and 5.3 along c). The plasmon is given for light polarised along c, where the crystal conducts best. That polarisation's ε₁ first rises through zero at 2.87 eV, but with an ε₂ of 8.8 that is too damped to count as a plasmon. The lowest zero that is sharp, or has little loss, is the plasmon at 11.48 eV.", "Up to 8 eV, the mean ε₂ of the transitions between bands has a local peak of 15 at 2.6 eV. For light polarised along c, the ε₂ of the transitions between bands is already over 1 at 0.3 eV, the lowest energy that is looked at, so no onset is given. A clear window, in which it stays under 1 just above the plasmon, is looked for only where the plasmon lies under 5 eV.", "At 633 nm, by axis, ε is −6.0 + 15i across c and −9.7 + 7.5i along c. Depending on the polarisation, it reflects 58% across c and 71% along c, a contrast of 13 points.", "Between 0.5 and 5 eV, a small sphere of it in water absorbs with its most prominent peak at 2.16 eV, where its cross-section for each volume is 24 μm² per μm³ and ε is −4.2 + 5.9i for the polarisation that absorbs most. By 5 eV that cross-section has risen further, to 88. The sphere's plasmon needs ε₁ near −3.5 and a small ε₂.", "From 6.73 eV to 7.44 eV, ε₁ is negative for one polarisation and positive for another, and that is the widest of several such stretches. But to count as hyperbolic it has to be larger in size than ε₂ in both, and no such range is 0.05 eV wide. Within that stretch it comes nearest at 7.24 eV, where ε is −0.92 + 4.6i across c and 0.63 + 4.4i along c."]}, "run_times": {"this_property": ["Our DFT code, r²SCAN single point with independent-particle optics (10 atoms, 252 k-points, 86 empty bands): 30 min on 4 vCPUs (AMD EPYC)."]}}